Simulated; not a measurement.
{"formula": "InTi3Se6", "space_group": "R-3", "property": "optical response and colour of a metal", "method": {"name": "r²SCAN+rVV10", "program": "dft", "known_error": "In our tests on 21 metals, its reflectance near 633 nm missed the measured one by 4 percentage points in the median, but by 19 to 28 in copper, TiN and AuAl₂, and in an earlier test by 38 in VN."}, "notes": ["The spectrum is that of independent particles, without local fields or spin–orbit coupling. The free electrons' damping isn't calculated, but taken as 0.1 eV. The transitions between bands are smeared by 0.1 eV, and their lifetimes, which would smooth peaks and dips, are left out.", "A reflectance is a flat surface's at normal incidence, and the colour is that of its mirror reflection in daylight. They and ε are means over polarisations. The film is free-standing and has that mean ε, and the sunlight is AM1.5G. The sphere is far smaller than the wavelength, and a value for a range is a mean over photon energy. The dip is the lowest clear local minimum from 390 to 750 nm, and its place is only rough.", "The lowest plasmon is taken as the first energy at which ε₁ rises through zero with an ε₂ under 2, or under 5 if that zero is sharp. The strongest peak of energy loss can lie far higher."], "values": {"unscreened_plasma_energy_of_free_electrons_eV": 2.18, "least_unscreened_plasma_energy_over_polarisations_eV": 0.81, "polarisation_of_plasmon_and_onset": "across c", "lowest_plasmon_eV": 6.79, "interband_onset_eV": null, "reflectance_percent": {"450 nm": 26, "550 nm": 26, "633 nm": 34, "650 nm": 37}, "permittivity_at_633_nm": {"ε1": 2.7, "ε2": 6.3}, "dip_in_reflectance": {"wavelength_nm": 520, "reflectance_percent": 24}, "interband_ε2": {"0.5 eV": 7.8, "0.75 eV": 9.9, "1 eV": 11, "1.25 eV": 12, "1.5 eV": 13, "2 eV": 6.0, "3 eV": 6.4, "5 eV": 9.8}, "colour_CIELAB": {"L*": 59, "a*": 9, "b*": 2, "C*": 9}, "sunlight_absorbed_by_an_opaque_piece_percent": 63, "daylight_through_a_10_nm_film_percent": 58, "width_of_hyperbolic_range_eV": 0.1, "absorption_of_a_small_sphere_in_water_um2_per_um3": {"400 to 700 nm": 14, "700 to 1350 nm": 6.6}, "mean_interband_ε2_from_800_to_2500_nm": 11}, "structure": {"cell": {"a": 6.165, "c": 23.249}, "sites": [["In", "3a", 0, 0, 0], ["Ti", "3b", 0, 0, 0.5], ["Ti", "6c", 0, 0, 0.1678], ["Se", "18f", 0.0004, 0.3326, 0.4341]], "relaxed_in": "r²SCAN+rVV10", "starting_structure": "a calculated one from the Open Quantum Materials Database"}, "ground_state": {"method": "r²SCAN+rVV10", "program": "dft", "energy_above_hull_meV_per_atom": 52, "magnetic_order": "none"}, "notes_on_the_results": {"notes": ["The free electrons' plasma energy is 2.18 eV (2.6 across c and 0.8 along c). The plasmon is given for light polarised across c, where the crystal conducts best. That polarisation's ε₁ first rises through zero at 0.63 eV, but with an ε₂ of 17 that is too damped to count as a plasmon. The lowest zero that is sharp, or has little loss, is the plasmon at 6.79 eV. By axis, the lowest plasmons are: 6.79 eV (a zero at 0.63 eV is too damped) across c and none under 8 eV (a zero at 0.26 eV is too damped) along c.", "Up to 8 eV, the mean ε₂ of the transitions between bands has local peaks of 13 at 1.4 eV, 11 at 3.9 eV and 9.9 at 4.8 eV. For light polarised across c, the ε₂ of the transitions between bands is already over 1 at 0.3 eV, the lowest energy that is looked at, so no onset is given. A clear window, in which it stays under 1 just above the plasmon, is looked for only where the plasmon lies under 5 eV.", "At 633 nm, by axis, ε is −0.34 + 6.8i across c and 8.9 + 5.2i along c. Depending on the polarisation, it reflects 37% across c and 29% along c, a contrast of 8 points.", "Between 0.5 and 5 eV, a small sphere of it in water absorbs with its most prominent peak at 1.98 eV, where its cross-section for each volume is 19 μm² per μm³ and ε is −0.10 + 6.6i for the polarisation that absorbs most. By 5 eV that cross-section has risen further, to 49. The sphere's plasmon needs ε₁ near −3.5 and a small ε₂.", "From 0.33 eV to 0.43 eV the crystal is hyperbolic: ε₁ is negative for one polarisation and positive for another, and in both larger in size than ε₂. The loss matters least at 0.36 eV, where ε is −36 + 19i across c and 5.7 + 3.0i along c. Its lower end is set by the positive ε₁, and just beyond it ε is 3.7 + 4.2i along c. Its upper end is set by the negative ε₁, and just beyond it ε is −13 + 15i across c."]}, "run_times": {"this_property": ["r²SCAN+rVV10 single point with independent-particle optics (10 atoms, 245 k-points, 160 bands, k·p interpolation between the k-points): 39 s on 16 vCPUs (AMD EPYC)."]}}